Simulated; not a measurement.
{"formula": "MgInTiCl6", "space_group": "Cc", "property": "Bader charges", "method": {"name": "r²SCAN+U+rVV10 (U = 1.4 eV on Ti), with Bader's analysis of the density", "program": "our DFT code", "known_error": "In our tests on over 100 crystals, our DFT code's and VASP's mean charges of an element differed by 0.01 e in the median, and by about 0.3 e at most, in perchlorates, where our DFT code's match a calculation with all the electrons."}, "notes": ["A Bader charge is not an oxidation state: in a salt it's usually smaller, and in an alloy it also counts how the atoms share the space.", "Our own script averages the atoms' charges, and gives any maximum of the density on a bond between two like atoms of a non-metal or metalloid to those atoms.", "The remaining notes are on the crystal's structure and ground state.", "In our tests on five chlorides and bromides, the gap in r²SCAN with a U was up to 1.5 eV too narrow.", "r²SCAN+U+rVV10 can choose the wrong magnetic order, or give one to a crystal that really has none.", "A U can give moments to a compound with one d electron that really has none, as it does the metal SrVO₃, and VO₂, whose ions really pair.", "With a U, an order of the d orbitals can distort a crystal far more than it really does."], "caution": "The crystal's structure or ground state is in some doubt; see the notes after the results.", "structure": {"cell": {"a": 6.425, "b": 11.122, "c": 13.59, "beta": 90.03}, "sites": [["Mg", "4a", 0, 0.1651, 0], ["In", "4a", 0.0072, 0.4997, 0.75], ["Ti", "4a", 0.0037, 0.1674, 0.5], ["Cl", "4a", 0.1318, 0.0048, 0.3974], ["Cl", "4a", 0.1872, 0.3121, 0.3948], ["Cl", "4a", 0.1931, 0.3146, 0.8975], ["Cl", "4a", 0.312, 0.1844, 0.6031], ["Cl", "4a", 0.3219, 0.1868, 0.1022], ["Cl", "4a", 0.3783, 0.4971, 0.1052]], "relaxed_in": "r²SCAN+U+rVV10 (U = 1.4 eV on Ti)", "starting_structure": "a calculated one from the Alexandria database"}, "values": {"mean_charges_e": {"Mg": 1.74, "In": 0.86, "Ti": 1.93, "Cl": -0.75}, "mean_basin_volumes_Å3": {"Mg": 5.5, "In": 31.0, "Ti": 9.6, "Cl": 31.8}}, "ground_state": {"method": "r²SCAN+U+rVV10", "program": "our DFT code", "energy_above_hull_meV_per_atom": 19, "magnetic_order": "ferromagnetic", "kind_of_order_is_decided_in_this_method": false}, "notes_on_the_results": {"notes": ["The basins leave out 3% of the cell, where the density is under 0.001 electrons per bohr³.", "The remaining notes are on the crystal's structure and ground state.", "The crystal's relaxation began in space group P-31c with 18 atoms in the primitive cell, and didn't keep that symmetry.", "The magnetic order is undecided, since the lowest states are too close to rank with confidence.", "The gap depends on the order: in r²SCAN+U+rVV10 and on the same k-points, another state, with opposed spins and no net moment, has a gap that is 0.14 eV wider."]}, "run_times": {"this_property": ["Our DFT code, r²SCAN+U+rVV10 single point with Bader charges (18 atoms, 80 k-points, spin-polarised): 88 s on 16 vCPUs (Intel Xeon)."]}}